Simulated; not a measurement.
{"formula": "Lu6FeSb2", "space_group": "P-62m", "property": "Mössbauer parameters", "of": {"nucleus": "121Sb"}, "method": {"name": "r²SCAN", "program": "dft", "known_error": "In our tests its isomer shifts missed 16 measured ones by 0.5 mm/s on average, and its quadrupole couplings missed 83 measured ones of various elements, three of them Sb's, by 10% in the median."}, "notes": ["The parameters are for atoms at rest. Velocities are for the γ ray of 37.13 keV. The coupling is eQVzz, for the ground level's tabulated quadrupole moment Q of −543 mb (Stone, IAEA, INDC(NDS)-0833, 2021).", "The hyperfine field rests on the calculated magnetic order, leaves out its orbital and dipolar parts, and isn't given as a value. At Sb in Pd₂MnSb it was 15% too large (Phys. Rev. C 13, OSTI 7362589).", "The isomer shift is against InSb, from the density at the nucleus by a straight line that is fitted to the measured shifts of 16 sites. In our tests that line put InSb itself at +0.47 mm/s, and not at zero. How well it ranks similar crystals hasn't been tested.", "Spin–orbit coupling is left out, which can move the gradients at and beside Lu and Sb. In our tests it moved some heavy elements' by next to nothing, and Bi's in Bi₂Se₃ by over half.", "The gradients are those of the magnetic state, whose order, uneven filling of the orbitals or slight distortion can give a site a gradient or an asymmetry that the structure's symmetry forbids.", "The remaining notes are on the crystal's structure and ground state.", "r²SCAN can give a metal moments that are too large, or that the real one lacks, and can choose the wrong order."], "structure": {"cell": {"a": 7.979, "c": 4.09}, "sites": [["Lu", "3f", 0.3934, 0, 0], ["Lu", "3g", 0.7625, 0, 0.5], ["Fe", "1a", 0, 0, 0], ["Sb", "2d", "1/3", "2/3", 0.5]], "relaxed_in": "r²SCAN", "starting_structure": "a measured one from the Crystallography Open Database"}, "values": {"sites": {"Sb": {"isomer_shift_mm_per_s": 1.85, "quadrupole_coupling_mm_per_s": 0.9, "Vzz_1e21_V_per_m2": -2.05, "asymmetry": 0, "Vzz_axis": "along c", "contact_hyperfine_field_T": null}}}, "ground_state": {"method": "r²SCAN", "program": "dft", "energy_above_hull_meV_per_atom": 0, "magnetic_order": "ferromagnetic"}, "notes_on_the_results": {"notes": ["At Sb the calculation gives a contact hyperfine field of −1.4 T, counted as positive along the crystal's net spin moment.", "By Löwdin's projections, Sb's valence shell holds 1.44 s and 3.85 p electrons, of which the p orbital along the axis of Vzz holds 1.29 electrons, and the two across it 1.28 each on average. These counts move charge from anions to cations, so they compare only between sites with like neighbours, and to about 0.03 electron. In our tests an imbalance of under 0.2 electron followed the gradient poorly. In a few test crystals an s electron was worth about −19 mm/s of shift, and a p electron +1."]}, "run_times": {"this_property": ["r²SCAN single point with electric field gradients, 2 runs (9 atoms, spin-polarised): 1.9 min (1,024 k-points) and 3.0 min (2,420 k-points) on 16 vCPUs (AMD EPYC).", "r²SCAN single point (9 atoms, 576 k-points, spin-polarised): 79 s on 16 vCPUs (AMD EPYC).", "Together these used 99 vCPU-minutes."]}}